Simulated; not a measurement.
{"formula": "Nb3SI3Br4", "space_group": "P3m1", "property": "one free layer's structure and bands, and the energy to peel it off the crystal", "method": {"name": "r²SCAN+rVV10", "program": "dft", "known_error": "In our tests its exfoliation energies lay within the wide scatter of measurements for three crystals and 35% under the one measurement for a fourth, the gaps of 11 monolayers were on average a fifth narrower than tunnelling spectra give on a substrate (which itself narrows them), and the ionisation energies of three dichalcogenides were within 0.15 eV of the usual values on a substrate, so that with the narrow gaps their affinities came out 0.4 to 0.6 eV too large, while wide-gap BN's ionisation energy was 1.5 eV too small."}, "notes": ["A layer's two faces differ, and the crystal's layers all point one way, so the free layer's energy includes that of the field across it, which the crystal lacks.", "The layer is polar, so its ionisation energies and affinities are for its lower face and then its upper one, by the heights in its structure.", "The layer's values leave out spin–orbit coupling, which can narrow a gap by several tenths of an eV, and move its edges, where they have I states.", "The shortest contact between the crystal's layers is S–Br.", "The layer was relaxed with about 14 Å of vacuum between its images, keeping its symmetry, and wasn't tested for distortions or unstable vibrations. Its cell is converged to about 0.3% by its stress, with any steps made between relaxations in fixed cells.", "The space group and the ground state are the bulk crystal's, as are the sizes of the errors in the later notes, though their warnings about the method hold for the layer too."], "caution": "Some of these results are doubtful; see the notes after them.", "structure": {"free_layer": {"layer_group_in_its_standard_setting": "p3m1", "cell": {"a": 7.358, "b": 7.358, "gamma": 120.0}, "columns": ["element", "x", "y", "height_Å"], "atoms": [["Nb", 0.2021, 0.4042, 0.011], ["Nb", 0.2021, 0.7979, 0.011], ["Nb", 0.5958, 0.7979, 0.011], ["S", 0.3333, 0.6667, -1.7], ["I", 0.3387, 0.1694, -1.598], ["I", 0.8306, 0.1694, -1.598], ["I", 0.8306, 0.6612, -1.598], ["Br", 0.0, 0.0, 1.34], ["Br", 0.5002, 0.0004, 1.7], ["Br", 0.5002, 0.4998, 1.7], ["Br", 0.9996, 0.4998, 1.7]], "relaxed_in": "r²SCAN+rVV10"}, "bulk_crystal": {"cell": {"a": 7.358, "c": 6.541}, "sites": [["Nb", "3d", 0.1311, 0.8689, 0], ["S", "1a", 0, 0, 0.2621], ["I", "3d", 0.5025, 0.4975, 0.2458], ["Br", "1b", "1/3", "2/3", 0.797], ["Br", "3d", 0.8332, 0.1668, 0.7433]], "relaxed_in": "r²SCAN+rVV10", "starting_structure": "a calculated one, made by putting other elements into a structure from the Materials Project or the Crystallography Open Database and relaxing it with the learned potential PET-OMat"}}, "values": {"exfoliation_energy_meV_per_Å2": 16.7, "exfoliation_energy_meV_per_atom": 71, "layer_band_gap_eV": 1.03, "layer_gap_is_direct": null, "layer_least_direct_gap_eV": 1.06, "layer_least_direct_gap_at": "a point 0.4 of the way from Γ to K", "layer_ionisation_energy_eV": [5.85, 5.35], "layer_electron_affinity_eV": [4.82, 4.32], "layer_step_in_vacuum_level_eV": 0.5, "layer_magnetic_order": "none", "layer_thickness_between_outermost_nuclei_Å": 3.4, "layer_strain_when_freed_percent": 0.0, "layer_spacing_in_the_crystal_Å": 6.54, "shortest_contact_between_layers_Å": 3.8}, "ground_state": {"method": "r²SCAN+rVV10", "program": "dft", "energy_above_hull_meV_per_atom": 13, "magnetic_order": "none"}, "notes_on_the_results": {"notes": ["The layer's gap comes out indirect, with its valence top at a point 0.5 of the way from Γ to K and its conduction bottom at M, but by under 0.1 eV, too little for the method to settle.", "The layer's gap in HSE06 isn't given, since that is set up only for a layer with a gap of its own whose two faces' vacuum levels differ by under 0.5 eV.", "In the DFT code's r²SCAN+rVV10, with no dipole correction, the layer's gap is 0.93 eV with spin–orbit coupling and 1.03 eV without. Without the dipole correction, the field of the layer's images can move both these results, so neither can be set against the 1.03 eV that it has with that correction.", "The gap with spin–orbit coupling isn't given as a value, since its run lacks a dipole correction.", "The remaining notes are on the crystal's structure and ground state.", "At its size, the gap in r²SCAN+rVV10 is typically 20 to 40% too narrow, by our tests, and can be under half the real one."]}, "run_times": {"this_property": ["r²SCAN+rVV10 single point, 6 runs (11 atoms): from 16 s (25 k-points, cell with vacuum) to 33 s (150 k-points) on 4 vCPUs (Intel Xeon), summing to 2.2 min.", "r²SCAN+rVV10 single point, 3 runs (11 atoms, 150 k-points): 15 to 19 s each on 16 vCPUs (Intel Xeon), summing to 50 s.", "r²SCAN+rVV10 relaxation in a fixed cell, 2 runs (11 atoms, 25 k-points, cell with vacuum): 9 s (4 steps) and 9 s (5 steps) on 16 vCPUs (Intel Xeon).", "r²SCAN+rVV10 single point with band energies, 2 runs (11 atoms, 9 k-points, bands at 14 k-points, cell with vacuum): 28 to 43 s each on 4 vCPUs (Intel Xeon).", "r²SCAN+rVV10 single point with band energies, 2 runs (11 atoms, 9 k-points, bands at 30 k-points, cell with vacuum): 9 to 26 s each on 16 vCPUs.", "r²SCAN+rVV10+SOC single point with band energies, 2 runs (11 atoms, 9 k-points, cell with vacuum): 12 s (bands at 10 k-points) and 26 s (with a search for the band edges over many further k-points) on 16 vCPUs.", "Together these used 51 vCPU-minutes."]}}